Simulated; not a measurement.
{"what": "The passage of one V atom through graphene with a divacancy whose 4 rim atoms are replaced by N.", "series": ["Metals through graphene with a divacancy whose 4 rim atoms are replaced by N (the metal changes)", "V through openings in graphene (the opening changes)"], "method": "Plane-wave PAW DFT in our DFT code, with a smooth cutoff about 510 eV, Gaussian smearing of 0.05 eV, a dipole correction and a search for lower electronic states at each minimum and top. Structures, and every value that names no other method, are from r²SCAN+rVV10 on a shifted 2×2 k-mesh, at its own lattice constant. The values of HSE06+rVV10, rev-vdW-DF2, RPBE are single points at those structures, and not their own minima or saddles. HSE06's rVV10 has our DFT code's own fitted damping. RPBE has no dispersion. Each value under energies includes the change that r²SCAN+rVV10 gave on a shifted 4×4 k-mesh. The periodic cell is neutral, with one guest, and the sheet free-standing, with no substrate, metal film or field. Energies are static, with no zero-point or thermal terms, and with collinear spin and no spin–orbit coupling.", "search": "The learned potential PET-MAD-S 1.6 proposed the structures: it dropped the atom on up to ten spots of each face (or of one, where they're alike) and put it at 16 random places in the sheet, all within 2.5 Å of the defect's middle. The minima and tops given here were then relaxed in r²SCAN+rVV10, with every atom free and the cell fixed, the tops by a climbing elastic band. The atom was also dropped into the widest channel in r²SCAN+rVV10 itself. The path is the lowest over all those hops, which may be joined through copies by symmetry. Hops that looked far lower than the highest weren't climbed. No path was tried on which the atom stays behind in place of one of the sheet's, so a lower route may exist.", "lab_check": "The barriers are unchecked, as we found no measured one for a metal's passage through a known opening. Against related measurements, mostly on supported sheets or bulk crystals, r²SCAN+rVV10 missed two of our marks. Taking a top under the free atom's energy plus 0.3 eV as passable, it gave 4 of 5 reported outcomes (3 of them inferred with DFT's help), but not the only one that was blocked, Au at bilayer silica. For K on graphene it gave a binding 46% (0.46 eV) stronger, and a height just over 7% lower, than those on graphite, against marks of 25% and 7%. It met our marks on 6 bond lengths in graphene's holes (1.2% off on average; 4 are EXAFS fits of N-doped carbon powders) and on adatoms' sites and magnetism (5 of 6 right, but not Co's site).", "known_errors": "The search can miss a lower path or minimum. A second one, with other random starts and twice the effort, moved 5 of 58 random cases' barriers by over 0.1 eV: one down by 0.4 eV (53%), and four up by 8 to 14%. Another learned potential led DFT to a barrier over 0.1 eV lower in 2 of 27 (by 4 to 5%), and to such a deeper minimum in 1 of 28 (by 7% of its binding). Cells about twice as large moved 10 barriers by 0.05 eV on average (1.5% of their mean, but 45% of the smallest), and their binding energies by up to 7%, though the cases that depend most on the k-mesh weren't among them. In 4 cases VASP, on the same structures, differed by up to 0.02 eV in the barrier (at most 8%) and up to 0.13 eV in the binding energy (29% of that one).", "definitions": "A minimum counts if the guest has pulled none of the sheet's atoms from its place and lies within 3.3 Å of the defect's axis, or else only where no other was found. A landing is the lowest such one that an atom dropped from that side relaxed into, which can lie within the sheet, or at which the proposed paths stopped at over 0.5 Å from the middle on that side, if the way from there has the same top. A barrier is the path's top over that landing, so it leaves out the energy to get away again afterwards. The binding energy is the free atom's and the empty sheet's, less that of the deepest minimum that counts, which needn't lie on the path. A height is over the sheet's middle plane, as that lies about the atom. The solid metal is bcc V.", "empty_sheet": {"cell": "C66N4", "unstrained_lattice_constant_A": 2.455, "faces_are_alike": true, "widest_straight_channel_radius_to_the_nuclei_A": 1.92, "buckling_A": 0.3, "cell_moment_muB": {"r²SCAN+rVV10": 0.0, "HSE06+rVV10": 0.0, "rev-vdW-DF2": 0.0, "RPBE": 0.0}, "work_function_of_the_upper_face_eV": 4.51, "about": "This is the lowest form that was found from starts near the plain cut. One whose atoms have hopped to other sites could be lower.", "largest_move_as_the_opening_relaxed_A": 0.17}, "free_atom_moment_muB": {"r²SCAN+rVV10": 5.0, "HSE06+rVV10": 5.0, "rev-vdW-DF2": 5.0, "RPBE": 5.0}, "outcome": "In r²SCAN+rVV10 the opening holds the atom 6.9 eV more tightly than the perfect sheet does, so getting away costs more than passing.", "energies": {"barrier_from_above_eV": {"r²SCAN+rVV10": 0.12, "HSE06+rVV10": 0.04, "rev-vdW-DF2": 0.19, "RPBE": 0.26}, "binding_energy_eV": {"r²SCAN+rVV10": 7.94, "HSE06+rVV10": 7.71, "rev-vdW-DF2": 7.9, "RPBE": 6.92}, "top_over_the_free_atom_eV": {"r²SCAN+rVV10": -7.82, "HSE06+rVV10": -7.68, "rev-vdW-DF2": -7.71, "RPBE": -6.66}, "deepest_minimum_over_the_solid_metal_eV": {"r²SCAN+rVV10": -3.03}, "top_over_the_solid_metal_eV": {"r²SCAN+rVV10": -2.91}, "deepest_minimum_over_an_adatom_on_the_perfect_sheet_eV": {"r²SCAN+rVV10": -6.86, "HSE06+rVV10": -6.96, "rev-vdW-DF2": -6.63, "RPBE": -6.26}, "top_over_an_adatom_on_the_perfect_sheet_eV": {"r²SCAN+rVV10": -6.74, "HSE06+rVV10": -6.92, "rev-vdW-DF2": -6.44, "RPBE": -6.0}}, "agreement": {"barrier_from_above": "The 4 functionals span 0.22 eV (183% of r²SCAN+rVV10's value), and agree on the sign.", "binding_energy": "The 4 functionals span 1.02 eV (13% of r²SCAN+rVV10's value), and agree on the sign.", "top_over_the_free_atom": "The 4 functionals span 1.16 eV (15% of r²SCAN+rVV10's value), and agree on the sign."}, "landing_from_above": {"height_A": 0.51, "nearest_neighbours_A": {"N": [1.97, 1.97, 1.97, 1.97]}, "guest_hirshfeld_moment_muB": 2.43, "guest_bader_charge_e": 1.51, "largest_move_of_a_sheet_atom_A": 0.38, "cell_moment_muB": {"r²SCAN+rVV10": 3.0, "HSE06+rVV10": 3.0, "rev-vdW-DF2": 3.0, "RPBE": 3.0}, "work_function_of_the_upper_face_eV": 4.1}, "top_of_the_path": {"height_A": -0.01, "nearest_neighbours_A": {"N": [1.95, 1.95, 1.95, 1.95]}, "guest_hirshfeld_moment_muB": 2.43, "guest_bader_charge_e": 1.53, "largest_move_of_a_sheet_atom_A": 0.15, "cell_moment_muB": {"r²SCAN+rVV10": 3.0, "HSE06+rVV10": 3.0, "rev-vdW-DF2": 2.98, "RPBE": 3.0}, "work_function_of_the_upper_face_eV": 4.21, "energy_of_bending_the_sheet_alone_eV": 0.67}, "path": {"about": "From above to below, in r²SCAN+rVV10, without the finer mesh. Energies count from the landing from above, and the images' include the smearing's entropy.", "steps": [{"minimum_eV": 0.0, "height_A": 0.51, "nearest_neighbours_A": {"N": [1.97, 1.97, 1.97, 1.97]}}, {"hop": "climbed", "top_eV": 0.11, "images_height_A": [0.51, 0.44, -0.01, -0.44, -0.51], "images_eV": [0.0, 0.02, 0.11, 0.02, 0.0], "images_cell_moment_muB": [3.0, 3.0, 3.0, 3.0, 3.0]}, {"minimum_eV": 0.0, "height_A": -0.51, "nearest_neighbours_A": {"N": [1.97, 1.97, 1.97, 1.97]}}], "crosses_this_far_from_the_axis_A": 0.0}, "structures": {"about": "Cartesian positions in Å, from r²SCAN+rVV10, of the guest and of 24 of the sheet's atoms about its way.", "cell": [[14.728, 0.0, 0.0], [-7.364, 12.755, 0.0], [0.0, 0.0, 14.0]], "empty": ["C -1.75 2.47 -0.07", "N -0.57 1.83 -0.15", "C -1.82 3.90 -0.04", "C 1.82 -3.90 0.04", "N 0.57 -1.83 0.15", "C 1.75 -2.47 0.06", "N 1.87 0.43 -0.15", "C 3.02 -0.27 -0.07", "C 0.58 2.49 -0.12", "C 1.87 1.75 -0.12", "C 0.62 3.91 -0.06", "C 2.99 -1.72 0.00", "C 4.29 0.38 -0.04", "C 3.08 2.50 -0.06", "C 4.30 1.79 -0.04", "C -4.29 -0.38 0.04", "C -3.08 -2.50 0.06", "C -3.02 0.27 0.06", "N -1.87 -0.43 0.15", "C -2.99 1.72 0.00", "C -0.62 -3.91 0.06", "C 0.60 -4.62 0.04", "C -1.87 -1.75 0.12", "C -0.58 -2.49 0.12"], "landing_from_above": ["V 0.00 0.00 0.65", "C -1.76 2.47 0.13", "N -0.54 1.85 0.22", "C -1.81 3.90 0.03", "C 1.81 -3.90 0.04", "N 0.54 -1.85 0.23", "C 1.76 -2.47 0.13", "N 1.87 0.46 0.22", "C 3.02 -0.28 0.12", "C 0.65 2.55 0.08", "C 1.88 1.83 0.08", "C 0.64 3.94 -0.03", "C 2.98 -1.72 0.12", "C 4.28 0.38 0.03", "C 3.09 2.52 -0.03", "C 4.31 1.79 -0.02", "C -4.28 -0.38 0.04", "C -3.09 -2.52 -0.02", "C -3.02 0.28 0.13", "N -1.87 -0.46 0.23", "C -2.98 1.72 0.12", "C -0.64 -3.94 -0.02", "C 0.60 -4.63 -0.01", "C -1.88 -1.83 0.09", "C -0.65 -2.55 0.09"], "top_of_the_path": ["V 0.00 0.00 0.00", "C -1.76 2.48 0.00", "N -0.54 1.87 -0.01", "C -1.82 3.90 -0.01", "C 1.82 -3.90 0.02", "N 0.54 -1.87 0.02", "C 1.76 -2.48 0.02", "N 1.89 0.46 -0.01", "C 3.03 -0.29 0.00", "C 0.65 2.56 -0.02", "C 1.89 1.84 -0.02", "C 0.64 3.95 -0.02", "C 2.99 -1.72 0.01", "C 4.29 0.38 -0.01", "C 3.10 2.53 -0.02", "C 4.32 1.80 -0.02", "C -4.29 -0.38 0.02", "C -3.10 -2.53 0.02", "C -3.03 0.29 0.02", "N -1.89 -0.46 0.02", "C -2.99 1.72 0.01", "C -0.64 -3.95 0.02", "C 0.60 -4.64 0.01", "C -1.89 -1.84 0.03", "C -0.65 -2.56 0.03"]}, "run_times": ["relaxation with r²SCAN+rVV10 in our DFT code (2 atoms): 4 s on 8 vCPUs (AMD EPYC).", "starting structures, relaxed by the learned potential PET-MAD-S 1.6 (70 atoms): 80 s on 4 vCPUs (AMD EPYC).", "r²SCAN+rVV10 relaxations in our DFT code, with searches for lower electronic states, 8 runs (70 to 71 atoms): 123 to 567 s each on 16 vCPUs (AMD EPYC).", "a search for resting places and paths, by the learned potential PET-MAD-S 1.6 (71 atoms): 155 s on 8 vCPUs (AMD EPYC).", "r²SCAN+rVV10 climbing elastic band in our DFT code, with a search for lower electronic states at its top (71 atoms): 765 s on 16 vCPUs (AMD EPYC).", "single points in our DFT code, with searches for lower electronic states, by r²SCAN+rVV10, rev-vdW-DF2, RPBE, 4 runs (1 to 71 atoms): 206 to 588 s each on 16 vCPUs (AMD EPYC).", "HSE06+rVV10 single point in our DFT code, started from r²SCAN+rVV10's, with searches for lower electronic states, 4 runs (1 to 71 atoms): 23 to 43 s each on one H200.", "single points in our DFT code, with searches for lower electronic states, by r²SCAN+rVV10 (70 atoms): 143 s on 16 vCPUs (AMD EPYC).", "r²SCAN+rVV10 relaxation of the solid metal in our DFT code (1 atoms): 11 s on 8 vCPUs (AMD EPYC)."]}